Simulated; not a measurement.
{"formula": "C8H14O10S2", "space_group": "P2_1", "property": "orbital make-up of the electronic states", "method": {"name": "r²SCAN+rVV10, with Löwdin's projections of the states", "program": "our DFT code", "known_error": "In our tests on 61 crystals, our DFT code and VASP agreed within 0.05 eV on a centre and 1 point on a share nine times in ten, but another choice of orbitals often changes a share by 10 to 60% of itself, and typically moves a centre by 0.1 eV, or by 0.3 for an early metal's d and 0.7 for a metal's p."}, "notes": ["Our DFT code projects the states on free atoms' orbitals, made orthogonal by Löwdin's method, and our own script averages over energy, so counts and shares are approximate.", "A shell's centre is the mean energy of the middle 80% of its filled states, over all its element's atoms, and its marks are the means around their 10% and 90% points. Its count includes its share of the bonds, so a formally empty shell has one too.", "What a shell has below the lowest energy that is counted, as in the 2s bands of N, O and F, is left out, so its count can be short.", "Energies are from the valence-band top, and states are counted down to −12 eV. A shell may have gaps between its marks, so its centre is a mean and needn't be a level. Weight in a distant band can pull a mark far out, and the centre too.", "The shares of the highest filled and the lowest empty state are means over any states that are degenerate with them. Those within 0.3 eV can differ, since a flatter band nearby can outweigh that state.", "The rest of the states lies in shells that aren't named, such as most elements' outer s, or in no orbital, as between the atoms.", "The remaining notes are on the crystal's structure and ground state.", "In a crystal of molecules, the gap in r²SCAN+rVV10 was typically 35 to 45% narrower than by G₀W₀ in our tests."], "values": {"filled_shells": {"C 2p": {"electrons_per_atom": 2.7, "centre_eV": -5.01, "lower_mark_eV": -8.6, "upper_mark_eV": -1.7}, "H 1s": {"electrons_per_atom": 0.6, "centre_eV": -5.09, "lower_mark_eV": -9.0, "upper_mark_eV": -1.9}, "O 2p": {"electrons_per_atom": 4.7, "centre_eV": -3.33, "lower_mark_eV": -7.6, "upper_mark_eV": -0.8}, "S 3p": {"electrons_per_atom": 1.4, "centre_eV": -6.28, "lower_mark_eV": -8.7, "upper_mark_eV": -3.7}}, "shares_within_0.3_eV_of_the_valence_band_top_percent": {"O 2p": 74, "C 2p": 20, "H 1s": 4, "the rest": 3}, "shares_within_0.3_eV_of_the_conduction_band_bottom_percent": {"C 2p": 52, "O 2p": 34, "H 1s": 6, "S 3p": 1, "the rest": 8}, "shares_of_the_highest_filled_state_percent": {"O 2p": 73, "C 2p": 20, "H 1s": 4, "the rest": 3}, "shares_of_the_lowest_empty_state_percent": {"C 2p": 51, "O 2p": 34, "H 1s": 6, "S 3p": 1, "the rest": 9}}, "structure": {"cell": {"a": 5.62, "b": 8.794, "c": 12.847, "beta": 101.64}, "sites": [["C", "2a", 0.029, 0, 0.1223], ["C", "2a", 0.0368, 0.35, 0.9342], ["C", "2a", 0.0619, 0.1415, 0.2781], ["C", "2a", 0.1204, 0.5399, 0.7947], ["C", "2a", 0.2277, 0.8131, 0.5114], ["C", "2a", 0.2993, 0.06, 0.2764], ["C", "2a", 0.2943, 0.3555, 0.9982], ["C", "2a", 0.4365, 0.6241, 0.248], ["H", "2a", 0.0202, 0.093, 0.0654], ["H", "2a", 0.0313, 0.2596, 0.8756], ["H", "2a", 0.068, 0.2555, 0.2442], ["H", "2a", 0.1427, 0.8948, 0.9532], ["H", "2a", 0.2467, 0.7102, 0.4667], ["H", "2a", 0.2667, 0.4336, 0.6917], ["H", "2a", 0.2246, 0.9143, 0.4624], ["H", "2a", 0.2875, 0.6002, 0.8294], ["H", "2a", 0.2702, 0.5873, 0.2719], ["H", "2a", 0.3698, 0.8195, 0.5825], ["H", "2a", 0.3416, 0.2474, 0.0389], ["H", "2a", 0.4264, 0.3821, 0.9491], ["H", "2a", 0.4121, 0.728, 0.201], ["H", "2a", 0.4161, 0.1384, 0.683], ["O", "2a", 0.016, 0.1485, 0.3823], ["O", "2a", 0.0765, 0.4282, 0.3781], ["O", "2a", 0.1313, 0.8113, 0.0019], ["O", "2a", 0.1632, 0.4062, 0.7414], ["O", "2a", 0.2445, 0.2785, 0.5391], ["O", "2a", 0.264, 0.0301, 0.8704], ["O", "2a", 0.2805, 0.9898, 0.1823], ["O", "2a", 0.2971, 0.4754, 0.0773], ["O", "2a", 0.4506, 0.8365, 0.7743], ["O", "2a", 0.4778, 0.0521, 0.346], ["S", "2a", 0.0524, 0.3052, 0.4491], ["S", "2a", 0.4718, 0.9805, 0.8287]], "relaxed_in": "r²SCAN+rVV10", "starting_structure": "a measured one from the Crystallography Open Database"}, "ground_state": {"method": "r²SCAN+rVV10", "program": "our DFT code", "energy_above_hull_meV_per_atom": 222, "magnetic_order": "none"}, "run_times": {"this_property": ["Our DFT code, r²SCAN+rVV10 single point with density of states (68 atoms, 45 k-points, 350-point k-mesh for the density of states): 7.7 min on 16 vCPUs (Intel Xeon)."]}}